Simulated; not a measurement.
{"fragment": "SiH3", "formula": "SiH3", "covered_by": "(Cp)*, 6 in the cell, or 4.0 a nm²", "abbreviations": {"Cp": "cyclopentadienyl, C5H5"}, "face": "CoSi₂(111)", "about": "Part of a network of reactions for the thermal atomic layer deposition of CoSi2 on itself. The slab was cut from the crystal at rev-vdW-DF2's lattice (a = 5.349 Å), and is 10.7 Å thick, with its lowest 50% of atoms held and Si outermost. In rev-vdW-DF2 it had the lowest surface energy of 18 endings of 9 low-index faces that aren't polar, each in its smallest cell, at chemical potentials midway between those of the film's equilibria with its two neighbouring solids. In rev-vdW-DF2's tests of this slab with Cl, CO and an adatom, a finer k-mesh than the energies' moved an energy of adsorption by up to 0.02 eV (1.6%), a wider cell (where the site was the same) by 0.01 eV (1.2%), and more held layers by 0.09 eV (7.5%), where the percentages are of those energies' mean size.", "method": "Plane-wave PAW DFT in our DFT code. rev-vdW-DF2 made the structures and vibrations, from starts that learned potentials proposed, and r²SCAN+rVV10, optB88-vdW and RPBE are single points on those structures. optB88-vdW is close kin to rev-vdW-DF2, so their agreement shows little. RPBE has no dispersion, so it binds large fragments too weakly, to the slab and to each other. A star marks what is adsorbed. Energies are electronic, with no zero-point energy unless they say so. PET-MAD ran with D3 dispersion. The slab is Co48Si96, with its lowest 72 atoms held, in a cell of 1.49 nm² by 30 Å, with a dipole correction. Its k-mesh is 2×2 shifted for structures and 3×3 shifted for energies, which are extrapolated from a Gaussian smearing of 0.2 eV. Each energy had a search for lower electronic states. rev-vdW-DF2's also tested for a magnet, and the other methods have spin only where it found one. In a bond or a structure the slab's atoms are marked (s) and the layer's (l), and z is from the slab's highest atom under the layer alone. Atoms count as bonded within 1.22 times the sum of their covalent radii plus 0.1 Å, and hollows of different stacking aren't told apart. Wavenumbers are with the slab held still, so by the reduced mass the stretch of a bond to one of its atoms is too low, by up to about half where that atom is much the lighter. The layer is held still too, so the stretch of a heavy atom's bond to one of its light atoms can be several times too low. The layer's copies are spectators, and whatever the equation names is added to them. Every structure has that same count, which stay whole on the slab but are arranged anew, and its energy is taken against the layer alone, as its own search arranged it, which needn't be the lowest way. What is added can squeeze the spectators into the rest of a small cell, which can cost more than on a wide face at this coverage. Only a metal atom that is added, bare or in a complex, may bond to spectators, and not if one of its ligands is their like. Any other bond to one counts as another species, and so as another step. Whether such a layer would form, or last at a process's temperature, isn't tested here.", "the_layer_alone_in_rev-vdW-DF2": {"copies_by_their_bonds": {"C to 1 Si": 3, "C to 1 Co; C to 1 Si (×2)": 1, "C to 1 Co; C to 1 Co and 1 Si; C to 1 Si": 1, "C to 1 Co and 1 Si (×4); C to 1 Si": 1}}, "known_errors": ["Against 9 binding energies of H, O and small molecules on Ru, Rh and Ir, derived from measurements, the mean absolute error was 0.33 eV (29% of the mean size) in rev-vdW-DF2, 0.49 (43%) in r²SCAN+rVV10, 0.33 (29%) in optB88-vdW and 0.29 (25%) in RPBE. In rev-vdW-DF2, all of them were too strong. RPBE's error is mostly that of NH₃ and two alkanes, which it binds too weakly or not at all. In rev-vdW-DF2, 7 differences between them of over 0.2 eV (0.61 on average) were 25% off, and 100% had the right sign. So rev-vdW-DF2 missed our pass mark (0.2 eV and 25%, with differences under 50% off and 85% right in sign). Trends between faces are barely tested. No measured case had a halogen, a precursor or a large ligand, or was on Mo or a compound.", "That check is of clean faces. Among spectators only two values were checked, water's binding among O on Ru and CO's barrier to burning among O on Rh (with 0.44 of a layer, against the measured 0.5), and the mean absolute error was 0.18 eV (20% of the mean size) in rev-vdW-DF2, 0.33 (37%) in r²SCAN+rVV10, 0.18 (21%) in optB88-vdW and 0.27 (30%) in RPBE. These are too few for a pass.", "A lower arrangement may exist. A fragment that is no step's reactant has seldom had such a start.", "Of 161 random states and tops on covered faces, a search twice as long from another seed found one lower by over 0.1 eV for 29 (18%), by 1.12 eV at most, and only a higher one for 25. It found one for 1 of the 2 that had none.", "In 14 random cases with no spin in the narrower cells, VASP's r²SCAN+rVV10 gave the saddles' heights over their two ends within 0.008 eV of this program's on average (1.0% of their mean size), and 0.04 eV at worst."], "search": "The learned potential PET-MAD relaxed 68 starts, and then 32 changes to the lowest. Some were set aside, as a spectator rose out of contact with the slab (6 starts); it bonded to a spectator (4 starts); it broke up (2 starts); two spectators came within bonding distance (1 start); a spectator broke up (1 start). Another learned potential relaxed the lowest again. DFT relaxed 4 of the proposed structures.", "reaction": "SiH4(g) → SiH3* + 0.5 H2(g)", "its_energy_eV": {"covered": {"rev-vdW-DF2": -0.49, "r²SCAN+rVV10": -0.43, "optB88-vdW": -0.7, "RPBE": 0.39, "range": "1.09 eV, 217% of their mean size (0.27 eV without RPBE)", "signs": "differ, but only by RPBE's"}, "clean": {"rev-vdW-DF2": -0.88, "r²SCAN+rVV10": -1.02, "optB88-vdW": -0.81, "RPBE": -0.46}}, "rise_from_the_clean_face_eV": {"rev-vdW-DF2": 0.4, "r²SCAN+rVV10": 0.58, "optB88-vdW": 0.11, "RPBE": 0.85, "range": "0.74 eV, 153% of their mean size (0.47 eV without RPBE)", "signs": "agree"}, "in_rev-vdW-DF2": {"bonded": "Si to 1 Co and 1 Si", "bonded_on_the_clean_face": "Si to 1 Co and 3 Si", "bonds_to_the_slab_Å": {"Si1–Co(s)": [2.31], "Si1–Si(s)": [2.88]}, "own_bonds_Å": {"Si1–H2": 1.5, "Si1–H3": 1.52, "Si1–H4": 1.5}, "bader_charge_e": -0.05, "bader_charges_e": {"Si1": 1.91, "H2": -0.64, "H3": -0.65, "H4": -0.66}, "work_function_eV": {"the_layer_alone": 4.06, "with_it": 4.16}, "wavenumbers_cm-1": "150 163 259 336 511 522 881 934 966 2009 2091 2101", "to_the_nearest_spectators_Å": ["H4–H(l) 1.93", "H2–H(l) 2.50", "H4–C(l) 2.78"], "structure_Å": "Si1 0.00 0.00 1.73; H2 -0.04 -1.27 2.53; H3 1.14 0.75 2.38; H4 -1.18 0.78 2.24; Co(s) 0.07 -0.28 -0.57; Si(s) 1.27 1.58 -0.33; H(l) -1.18 2.67 1.88; H(l) -0.53 -3.42 3.70; C(l) -3.36 2.08 3.37"}, "notes": ["Some of the clean face's values are from a cell of another width."], "run_times": ["a search for a fragment's layers with the learned potential PET-MAD (244 atoms): 6,794 s on 16 vCPUs (AMD EPYC).", "anneals by molecular dynamics, and relaxations with a learned potential, and not DFT (204 atoms): 115 s on one shared H100.", "relaxations with a learned potential, and not DFT, 2 runs (204 to 208 atoms): 3 to 6 s each on one shared H100.", "rev-vdW-DF2 relaxation of a slab in our DFT code, 9 runs (204 to 208 atoms): 220 to 1,359 s each on 16 vCPUs (AMD EPYC, Intel Xeon).", "rev-vdW-DF2 single point on a slab in our DFT code, with a search for lower electronic states, 2 runs (204 to 208 atoms): 369 to 1,274 s each on 32 vCPUs (AMD EPYC, Intel Xeon).", "a search for a fragment's poses with the learned potential PET-MAD (148 atoms): 217 s on 16 vCPUs (AMD EPYC).", "a search for a fragment's poses among spectators with the learned potential PET-MAD (208 atoms): 1,043 s on 16 vCPUs (Intel Xeon).", "r²SCAN+rVV10 single point on a slab in our DFT code, with a search for lower electronic states, 2 runs (204 to 208 atoms): 197 to 508 s each on 32 vCPUs (AMD EPYC, Intel Xeon).", "optB88-vdW single point on a slab in our DFT code, with a search for lower electronic states, 2 runs (204 to 208 atoms): 70 to 82 s each on 32 vCPUs (AMD EPYC).", "RPBE single point on a slab in our DFT code, with a search for lower electronic states, 2 runs (204 to 208 atoms): 59 to 64 s each on 32 vCPUs (AMD EPYC, Intel Xeon).", "rev-vdW-DF2 single point on a slab in our DFT code, with a search for lower electronic states (204 atoms): 80 s on 16 vCPUs (AMD EPYC).", "rev-vdW-DF2 force constants of an adsorbate by finite differences in our DFT code (208 atoms): 893 s on 16 vCPUs (Intel Xeon)."]}